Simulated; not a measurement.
{"formula": "MgFe6Ge4", "space_group": "R-3m", "property": "electric field gradients and quadrupole couplings", "method": {"name": "r²SCAN", "program": "dft", "known_error": "In our tests on 74 crystals, none a known magnet or with a U, 83 quadrupole couplings lay typically 10% from the measured ones, but small ones can be far off, and in four salts with nearly degenerate d orbitals Fe's Mössbauer splittings were mostly 1.6 to 3 times too large."}, "notes": ["The gradients are for atoms at rest. Vzz is the tensor's principal value of largest size. A coupling is the size of eQVzz/h, for the isotope's tabulated quadrupole moment Q (Stone, IAEA, INDC(NDS)-0833, 2021). A site's number counts its element's sites in the structure's order.", "The gradients are those of the magnetic state, whose order, uneven filling of the orbitals or slight distortion can give a site a gradient or an asymmetry that the structure's symmetry forbids. Where it makes a site's atoms differ, the largest is given. An NQR line leaves out the hyperfine field of that order, which would split it.", "The remaining notes are on the crystal's structure and ground state.", "r²SCAN puts the magnetic metals Cr, Fe and Co too low in energy beside many of their compounds, so one that has been made can seem unstable, most of all where that element is among its competing phases.", "r²SCAN can give a metal moments that are too large, or that the real one lacks, and can choose the wrong order."], "caution": "Some of these results are doubtful; see the notes after them.", "structure": {"cell": {"a": 5.091, "c": 19.932}, "sites": [["Mg", "3a", 0, 0, 0], ["Fe", "18h", 0.1625, 0.8375, 0.4361], ["Ge", "6c", 0, 0, 0.1306], ["Ge", "6c", 0, 0, 0.333]], "relaxed_in": "r²SCAN", "starting_structure": "a calculated one from the Open Quantum Materials Database"}, "values": {"sites": {"Mg": {"Vzz_1e21_V_per_m2": -1.04, "asymmetry": 0.0, "Vzz_axis": "along c (towards a neighbouring Ge)", "isotope": "25Mg", "quadrupole_coupling_size_MHz": 4.99, "highest_NQR_line_MHz": 1.5}, "Fe": {"Vzz_1e21_V_per_m2": -5.72, "asymmetry": 0.29}, "Ge1": {"Vzz_1e21_V_per_m2": -3.03, "asymmetry": 0.0, "isotope": "73Ge", "quadrupole_coupling_size_MHz": 14.3, "highest_NQR_line_MHz": 2.39}, "Ge2": {"Vzz_1e21_V_per_m2": -13.7, "asymmetry": 0.0, "isotope": "73Ge", "quadrupole_coupling_size_MHz": 65.0, "highest_NQR_line_MHz": 10.8}}}, "ground_state": {"method": "r²SCAN", "program": "dft", "energy_above_hull_meV_per_atom": 50, "magnetic_order": "antiferromagnetic"}, "notes_on_the_results": {"notes": ["At Fe, Ge1 and Ge2, a coarser mesh of k-points may change the gradient by up to a quarter, or by 0.04 × 10²¹ V/m² where it is small."]}, "run_times": {"this_property": ["r²SCAN single point with electric field gradients, 2 runs (22 atoms, spin-polarised): 44 s (392 k-points) and 58 s (784 k-points) on 16 vCPUs (AMD EPYC)."]}}